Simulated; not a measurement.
{"material": "amorphous SiO₂/largely crystalline HfO₂ with an oxide layer of 50% P and 50% V, at 10.9×10¹⁴ cations/cm²", "family": "thinner and thicker dipole layers between amorphous silica and largely crystalline hafnia", "design": {"dopant": "P", "codopant": "V", "share": 50, "cations": 12}, "added_cations_1e14_per_cm2": {"P": 5.44, "V": 5.44}, "method": "Learned potentials made this structure. NEP89 quenched the two films, and PET-MAD relaxed them, and then, with every mass set to 25 u, melted the middle of the stack at 5000 K, held it at 3200 K for 4.5 ps, cooled it to 1400 K in 9 ps and then to 100 K, and relaxed it. r²SCAN at 500 eV (PAW, Γ point, dipole correction) then relaxed it for up to 12 steps, towards 0.12 eV/Å. Atoms tagged 0 stayed where the potentials put them, and those tagged 2 moved as one body. The undoped stacks' and crystalline oxides' values were calculated beforehand in the DFT code, with the same PAW files. A threshold shift is the vacuum step of a blank, which is the same stack with a layer of HfO₂, less this stack's. In trials with P alone, at eight cations a cell, no chain of bonds joined the silica to the hafnia in 3 of 16 cells. The shift of such a cell is that of two separate faces with the oxide between them, and not of a bonded gate stack. The blank's layer has as many cations as this one. What HSE06 adds to the blank is taken from a blank with eight. No cell was tested for whether bonds still join the silica to the hafnia.", "check_against_measurements": "At this dose the method failed its check. With La, Al and Y, mean shifts from the blank were 0.37 V off, where predicting no shift gives 0.29, though the three came out in the measured order. From the stack with no layer, which wasn't the check's zero, they were 0.20 V off. The measured values were interpolated or scaled from other doses, and the other elements and quantities are unchecked at this one. No measured shift was compared for P. No measured shift was compared for V.", "limits": "There is no silicon channel, gate metal or fixed charge, and the layer was put at the interface by hand. The potentials have no explicit long-range electrostatics. PET-MAD's energies favour large dipoles more than r²SCAN's do, so it probably exaggerates differences between layers. The slab's free faces can set its gap. The melt's height is fixed by an assumed volume for each oxide, which the added thickness mostly repeats.", "note": "This is one small glass. Its step scatters from glass to glass by 0.6 to 1.2 V, depending on the layer, so only the mean of many is a prediction. A state's shares are as the DFT code divides it among the atoms, and another division would give other shares.", "zero_of_the_shifts": "The blank only adds HfO₂ to HfO₂, which should shift nothing, yet its vacuum step lies 0.41 ± 0.05 V from that of the stack with no layer, for an unknown cause. So the zero of these shifts is unsure by about that much, and those from the blank were mostly more negative than the measured ones.", "r2SCAN": {"vacuum_step_hafnia_less_silica_eV": 0.491, "slab_gap_eV": 0.494, "highest_filled_state_shares": {"Si": 0.0, "O": 0.94, "Hf": 0.05, "V": 0.0, "P": 0.0}, "lowest_empty_state_shares": {"Si": 0.01, "O": 0.24, "Hf": 0.0, "V": 0.74, "P": 0.01}, "threshold_shift_V": -1.944, "largest_force_left_eV_per_angstrom": 0.16, "dopants": {"P": {"effective_coordination_number": 3.94, "oxygen_bond_angstrom": 1.533, "share_of_its_oxygens_on_Si": 0.17, "share_of_its_oxygens_on_Hf": 0.5}, "V": {"effective_coordination_number": 3.99, "oxygen_bond_angstrom": 1.736, "share_of_its_oxygens_on_Si": 0.12, "share_of_its_oxygens_on_Hf": 0.44}}, "Si_O_Si_bridges": 44, "oxygens_on_one_Si": 8, "O_O_bonds": 0}, "structure_from_the_learned_potentials": {"cell_angstrom": [10.5, 10.5, 32.0], "elements": "Si O Si O O O O O O Si O O Si O O O Si O O O Si O O O Si O O O O O Si O Si Si Si Si Si Si O O O O O Si Si O O O Si O O Si O Si Si O O Si O Si O O O O Si O O O O O Si O O O O Hf O O O O Hf O O Hf O Hf Hf O O O O O Hf O Hf O Hf O Hf Hf Hf O Hf O Hf O Hf O Hf O O Hf O O Hf O Hf O O O O O O Hf Hf Hf Hf O O O O Hf O O O O O O O O O Hf O O O V O V O O P P P O O V O O O P V O O O O O O O P O O O O O P V O O O V O O O O O O", "tags": "110101100111101110000000111110101111000111001001001010011001101110010001122221121222121211112112111212122211222112112211121112211222222211112212111111111111111111111111111111111111111111", "positions_angstrom": [[10.031, 5.064, 14.043], [7.994, 6.632, 15.979], [9.562, 9.841, 6.556], [10.261, 8.31, 11.891], [8.583, 8.67, 5.948], [0.158, 3.729, 13.359], [1.774, 2.005, 12.046], [3.155, 3.699, 8.111], [9.185, 4.072, 5.851], [3.569, 5.496, 11.644], [2.659, 0.546, 9.908], [0.233, 0.284, 10.798], [7.932, 8.426, 9.678], [2.905, 9.26, 7.843], [4.119, 8.877, 10.173], [5.719, 3.136, 10.209], [2.812, 9.493, 9.431], [1.441, 1.63, 7.546], [7.373, 2.01, 6.03], [2.531, 6.176, 7.561], [7.741, 3.559, 6.482], [5.068, 5.57, 7.84], [2.299, 7.861, 5.62], [6.284, 1.317, 8.302], [1.436, 1.363, 10.612], [1.178, 2.738, 9.781], [9.478, 8.851, 9.463], [4.728, 4.847, 12.606], [5.835, 0.929, 11.826], [8.574, 0.166, 7.572], [6.686, 10.046, 11.796], [7.752, 3.458, 8.137], [4.192, 8.533, 11.754], [6.907, 2.552, 9.188], [5.613, 4.15, 13.752], [6.483, 2.379, 11.492], [7.122, 0.737, 7.045], [2.515, 6.272, 5.943], [0.587, 4.054, 7.566], [3.207, 9.57, 12.563], [6.585, 3.172, 12.9], [3.625, 5.459, 10.02], [2.121, 0.061, 5.642], [1.067, 1.28, 5.978], [8.978, 7.393, 12.303], [4.037, 5.784, 5.466], [10.129, 0.573, 5.643], [1.541, 8.66, 9.999], [3.575, 5.255, 8.395], [0.416, 9.106, 7.067], [9.346, 5.907, 12.822], [7.108, 8.424, 6.646], [0.614, 5.871, 14.882], [5.492, 5.781, 6.28], [1.964, 9.177, 6.517], [7.077, 9.666, 10.268], [5.685, 8.85, 12.31], [1.657, 3.068, 8.283], [7.347, 8.009, 8.206], [1.648, 3.383, 12.859], [8.008, 7.345, 10.963], [6.373, 9.893, 6.487], [3.638, 7.057, 12.062], [2.234, 4.694, 12.102], [0.12, 9.174, 10.557], [0.985, 2.749, 5.268], [1.237, 5.369, 5.395], [7.812, 2.136, 10.526], [6.233, 7.219, 6.014], [6.572, 4.59, 5.954], [0.334, 4.105, 5.966], [8.04, 10.267, 12.688], [0.609, 1.594, 23.013], [2.301, 8.227, 24.911], [0.538, 3.293, 26.726], [4.05, 7.113, 25.198], [5.795, 5.706, 24.712], [9.36, 1.502, 20.885], [7.303, 4.349, 22.526], [7.554, 0.486, 26.663], [7.477, 8.114, 20.629], [4.046, 3.297, 26.724], [0.544, 0.484, 26.669], [4.044, 1.862, 25.2], [2.191, 1.61, 21.02], [0.55, 7.11, 25.204], [9.07, 5.564, 22.611], [7.542, 3.296, 26.722], [9.587, 3.786, 21.887], [7.798, 4.134, 19.688], [0.289, 6.876, 22.977], [4.565, 9.072, 18.755], [9.292, 4.446, 26.299], [7.792, 1.576, 23.004], [5.773, 5.662, 22.498], [2.288, 0.45, 24.714], [9.439, 0.426, 22.617], [3.358, 9.166, 21.313], [7.748, 2.734, 21.36], [2.292, 4.445, 26.3], [4.121, 2.599, 20.942], [5.794, 2.978, 24.904], [2.428, 0.37, 22.661], [4.042, 5.737, 26.666], [0.54, 1.86, 25.197], [4.056, 8.545, 26.726], [5.622, 0.269, 19.037], [9.148, 6.873, 21.067], [5.795, 4.447, 26.294], [7.549, 8.546, 26.724], [5.8, 8.23, 24.903], [1.837, 6.318, 16.437], [3.903, 1.382, 19.121], [9.293, 5.706, 24.719], [0.543, 2.792, 20.82], [4.612, 4.246, 21.91], [9.303, 9.698, 26.295], [9.303, 8.228, 24.911], [0.932, 4.866, 20.582], [4.009, 6.673, 15.847], [8.368, 9.212, 16.272], [0.554, 8.543, 26.732], [8.266, 7.573, 18.62], [2.695, 8.478, 19.466], [2.056, 1.342, 18.177], [7.545, 1.862, 25.193], [5.803, 9.695, 26.294], [7.484, 6.86, 23.054], [5.811, 8.834, 21.725], [5.797, 0.453, 24.712], [7.541, 5.738, 26.671], [7.55, 7.113, 25.199], [4.046, 0.486, 26.668], [2.291, 2.974, 24.914], [9.298, 0.453, 24.708], [2.286, 5.702, 24.716], [0.874, 8.026, 20.408], [3.891, 1.738, 22.852], [4.281, 7.212, 22.835], [4.015, 9.608, 23.477], [0.544, 5.735, 26.676], [2.301, 9.695, 26.3], [0.665, 9.545, 22.554], [9.292, 2.98, 24.906], [8.346, 8.081, 13.682], [4.603, 7.56, 17.118], [5.6, 6.55, 17.953], [10.449, 8.089, 21.762], [5.631, 8.763, 16.185], [6.04, 1.795, 20.561], [5.691, 10.246, 15.808], [7.618, 5.165, 15.771], [3.282, 3.251, 15.466], [4.361, 0.088, 15.046], [10.323, 9.268, 14.765], [6.557, 5.059, 19.023], [2.927, 6.391, 20.011], [1.576, 5.364, 18.185], [8.855, 9.169, 21.767], [2.113, 5.154, 19.636], [2.893, 9.914, 14.236], [0.692, 0.535, 16.585], [1.495, 0.498, 14.27], [1.768, 10.061, 18.862], [4.773, 3.368, 14.942], [0.631, 2.417, 18.901], [2.551, 2.952, 14.14], [6.376, 6.258, 20.5], [4.447, 8.692, 22.369], [7.195, 9.761, 19.606], [2.773, 4.544, 16.002], [6.531, 5.186, 14.631], [2.819, 7.7, 17.603], [3.108, 2.131, 16.449], [0.236, 0.214, 15.198], [8.491, 9.699, 14.383], [2.899, 3.831, 19.701], [5.333, 4.076, 19.201], [6.792, 10.472, 14.787], [8.885, 7.775, 17.084], [0.021, 7.427, 17.02], [9.438, 0.903, 14.715], [2.457, 8.578, 14.968], [7.172, 4.533, 17.05], [5.849, 0.627, 17.032], [8.846, 4.485, 15.086]]}, "structure_after_r2SCAN": {"cell_angstrom": [10.5, 10.5, 32.0], "elements": "Si O Si O O O O O O Si O O Si O O O Si O O O Si O O O Si O O O O O Si O Si Si Si Si Si Si O O O O O Si Si O O O Si O O Si O Si Si O O Si O Si O O O O Si O O O O O Si O O O O Hf O O O O Hf O O Hf O Hf Hf O O O O O Hf O Hf O Hf O Hf Hf Hf O Hf O Hf O Hf O Hf O O Hf O O Hf O Hf O O O O O O Hf Hf Hf Hf O O O O Hf O O O O O O O O O Hf O O O V O V O O P P P O O V O O O P V O O O O O O O P O O O O O P V O O O V O O O O O O", "tags": "110101100111101110000000111110101111000111001001001010011001101110010001122221121222121211112112111212122211222112112211121112211222222211112212111111111111111111111111111111111111111111", "positions_angstrom": [[9.788, 4.894, 13.768], [7.902, 6.546, 15.594], [9.562, 9.841, 6.556], [10.222, 8.304, 11.852], [8.583, 8.67, 5.948], [-0.086, 3.598, 12.997], [2.001, 2.109, 11.999], [3.155, 3.699, 8.111], [9.185, 4.072, 5.851], [3.374, 5.532, 11.597], [2.674, 0.558, 9.874], [0.292, 0.353, 10.918], [7.855, 8.506, 9.667], [2.905, 9.26, 7.843], [4.004, 8.801, 10.178], [5.659, 3.16, 10.127], [2.757, 9.493, 9.422], [1.441, 1.63, 7.546], [7.373, 2.01, 6.03], [2.531, 6.176, 7.561], [7.741, 3.559, 6.482], [5.068, 5.57, 7.84], [2.299, 7.861, 5.62], [6.284, 1.317, 8.302], [1.509, 1.394, 10.635], [1.168, 2.735, 9.775], [9.361, 9.077, 9.532], [4.468, 4.718, 12.476], [5.635, 0.927, 11.691], [8.574, 0.166, 7.572], [6.483, 10.042, 11.698], [7.752, 3.458, 8.137], [4.018, 8.536, 11.778], [6.883, 2.563, 9.174], [5.367, 4.081, 13.632], [6.342, 2.357, 11.426], [7.122, 0.737, 7.045], [2.515, 6.272, 5.943], [0.587, 4.054, 7.566], [2.968, 9.593, 12.464], [6.398, 3.12, 12.841], [3.552, 5.521, 9.989], [2.121, 0.061, 5.642], [1.067, 1.28, 5.978], [8.908, 7.41, 12.216], [4.037, 5.784, 5.466], [10.129, 0.573, 5.643], [1.425, 8.73, 9.928], [3.575, 5.255, 8.395], [0.416, 9.106, 7.067], [9.197, 5.879, 12.622], [7.108, 8.424, 6.646], [0.386, 5.595, 14.682], [5.492, 5.781, 6.28], [1.964, 9.177, 6.517], [6.832, 9.644, 10.165], [5.506, 8.877, 12.311], [1.657, 3.068, 8.283], [7.347, 8.009, 8.206], [1.503, 3.465, 12.734], [7.943, 7.398, 10.885], [6.373, 9.893, 6.487], [3.5, 7.055, 12.102], [1.973, 4.814, 11.964], [0.06, 9.267, 10.591], [0.985, 2.749, 5.268], [1.237, 5.369, 5.395], [7.724, 2.122, 10.534], [6.233, 7.219, 6.014], [6.572, 4.59, 5.954], [0.334, 4.105, 5.966], [7.89, 10.232, 12.482], [0.145, 1.677, 22.501], [1.818, 8.342, 24.439], [0.054, 3.408, 26.254], [3.566, 7.228, 24.726], [5.312, 5.822, 24.24], [8.842, 1.565, 20.47], [6.858, 4.462, 22.136], [7.071, 0.602, 26.191], [7.048, 8.099, 20.309], [3.562, 3.412, 26.252], [0.061, 0.599, 26.197], [3.56, 1.977, 24.728], [1.743, 1.577, 20.45], [0.066, 7.225, 24.732], [8.603, 5.649, 22.178], [7.058, 3.411, 26.25], [9.121, 3.89, 21.458], [7.391, 4.254, 19.334], [-0.151, 6.972, 22.532], [4.186, 9.055, 18.258], [8.809, 4.561, 25.827], [7.314, 1.653, 22.568], [5.296, 5.716, 22.053], [1.805, 0.565, 24.242], [8.951, 0.477, 22.172], [2.931, 9.251, 20.857], [7.282, 2.827, 20.959], [1.808, 4.56, 25.827], [3.736, 2.579, 20.496], [5.31, 3.093, 24.432], [1.956, 0.411, 22.196], [3.559, 5.852, 26.194], [0.056, 1.975, 24.725], [3.573, 8.66, 26.254], [5.29, 0.217, 18.677], [8.751, 6.902, 20.603], [5.311, 4.562, 25.821], [7.066, 8.661, 26.252], [5.317, 8.345, 24.431], [1.513, 6.172, 16.245], [3.589, 1.308, 18.778], [8.809, 5.821, 24.246], [0.058, 2.808, 20.507], [4.245, 4.264, 21.377], [8.819, 9.813, 25.823], [8.82, 8.343, 24.439], [0.786, 4.772, 20.424], [3.527, 6.803, 15.326], [8.037, 9.199, 15.959], [0.071, 8.658, 26.26], [7.9, 7.436, 18.216], [2.32, 8.468, 19.052], [1.659, 1.422, 18.06], [7.062, 1.977, 24.721], [5.319, 9.81, 25.822], [6.996, 7.002, 22.502], [5.361, 8.993, 21.27], [5.314, 0.568, 24.24], [7.057, 5.854, 26.199], [7.066, 7.228, 24.726], [3.563, 0.602, 26.196], [1.808, 3.089, 24.442], [8.815, 0.568, 24.236], [1.803, 5.817, 24.244], [0.493, 7.996, 19.962], [3.387, 1.812, 22.372], [3.848, 7.313, 22.358], [3.54, 9.695, 23.036], [0.06, 5.85, 26.204], [1.818, 9.81, 25.828], [0.226, 9.634, 22.049], [8.808, 3.095, 24.434], [8.258, 8.093, 13.559], [4.208, 7.654, 16.603], [5.255, 6.618, 17.333], [10.038, 8.14, 21.294], [5.204, 8.922, 15.668], [5.664, 1.813, 20.139], [5.46, 10.408, 15.432], [7.408, 5.109, 15.459], [3.082, 3.308, 15.447], [4.248, 0.464, 14.586], [10.153, 9.44, 14.607], [6.191, 5.152, 18.584], [2.622, 6.348, 19.624], [1.038, 5.361, 17.981], [8.437, 9.202, 21.363], [1.802, 5.099, 19.323], [2.678, 10.316, 14.036], [0.359, 0.787, 16.37], [1.168, 0.789, 14.027], [1.39, 10.05, 18.476], [4.539, 3.302, 14.817], [0.139, 2.525, 18.588], [2.207, 3.34, 14.176], [5.89, 6.338, 20.045], [4.009, 8.797, 21.928], [6.858, 9.672, 19.164], [2.822, 4.57, 16.198], [6.252, 5.207, 14.405], [2.465, 7.613, 17.248], [2.794, 2.08, 16.252], [-0.03, 0.426, 14.99], [8.318, 9.75, 14.22], [2.599, 3.788, 19.141], [4.981, 4.145, 18.628], [6.631, 10.619, 14.495], [8.602, 7.729, 16.757], [-0.259, 7.425, 16.71], [9.125, 1.005, 14.502], [2.357, 9.15, 15.028], [6.975, 4.523, 16.751], [5.605, 0.689, 16.719], [8.543, 4.327, 14.727]]}, "run_times": ["melt and quench of 2 cells with the learned potential PET-MAD, 64 runs (186 atoms): 2,482 to 6,458 s each on 4 vCPUs (AMD EPYC, Intel Xeon).", "r²SCAN relaxation, 127 runs (186 atoms): 178 to 1,046 s each on 16 vCPUs (AMD EPYC, Intel Xeon).", "HSE06 single point, 4 runs (186 atoms): 775 to 1,343 s each on 16 vCPUs (AMD EPYC, Intel Xeon)."]}